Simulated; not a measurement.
{"material": "amorphous SiO₂/largely crystalline HfO₂ with an oxide layer of 50% Ca and 50% Pb", "family": "dipole layers between amorphous silica and largely crystalline hafnia", "design": {"dopant": "Ca", "codopant": "Pb", "share": 50}, "added_cations_1e14_per_cm2": {"Ca": 3.63, "Pb": 3.63}, "method": "Learned potentials made this structure. NEP89 quenched the two films, and PET-MAD relaxed them, and then, with every mass set to 25 u, melted the middle of the stack at 5000 K, held it at 3200 K for 4.5 ps, cooled it to 1400 K in 9 ps and then to 100 K, and relaxed it. r²SCAN at 500 eV (PAW, Γ point, dipole correction) then relaxed it for up to 12 steps, towards 0.12 eV/Å. Atoms tagged 0 stayed where the potentials put them, and those tagged 2 moved as one body. The undoped stacks' and crystalline oxides' values were calculated beforehand in the DFT code, with the same PAW files. A threshold shift is the vacuum step of a blank, which is the same stack with a layer of HfO₂, less this stack's.", "check_against_measurements": "This method missed its check: for six elements, differences between mean shifts were 0.32 V off, where 0.25 was allowed and predicting no change gives 0.44. That supports a large change's direction, and not its size. The other quantities are unchecked. No measured shift was compared for Ca. No measured shift was compared for Pb.", "limits": "There is no silicon channel, gate metal or fixed charge, and the layer was put at the interface by hand. The potentials have no explicit long-range electrostatics. PET-MAD's energies favour large dipoles more than r²SCAN's do, so it probably exaggerates differences between layers. The slab's free faces can set its gap. The melt's height is fixed by an assumed volume for each oxide, which the added thickness mostly repeats.", "note": "This is one small glass. Its step scatters from glass to glass by 0.6 to 1.2 V, depending on the layer, so only the mean of many is a prediction. A state's shares are as the DFT code divides it among the atoms, and another division would give other shares.", "zero_of_the_shifts": "The blank only adds HfO₂ to HfO₂, which should shift nothing, yet its vacuum step lies 0.26 ± 0.05 V from that of the stack with no layer, for an unknown cause. So the zero of these shifts is unsure by about that much, and those from the blank were mostly more negative than the measured ones.", "threshold_shift_of_all_cells_V": {"mean": -0.841, "standard_error": 0.073, "cells": 128, "mean_from_the_stack_with_no_layer": -0.576}, "r2SCAN": {"vacuum_step_hafnia_less_silica_eV": -0.068, "slab_gap_eV": 3.597, "highest_filled_state_shares": {"O": 0.91, "Si": 0.0, "Hf": 0.04, "Pb": 0.04, "Ca": 0.01}, "lowest_empty_state_shares": {"O": 0.39, "Si": 0.02, "Hf": 0.03, "Pb": 0.49, "Ca": 0.06}, "threshold_shift_V": -1.503, "largest_force_left_eV_per_angstrom": 0.116, "dopants": {"Ca": {"effective_coordination_number": 4.26, "oxygen_bond_angstrom": 2.304, "share_of_its_oxygens_on_Si": 0.45, "share_of_its_oxygens_on_Hf": 0.65}, "Pb": {"effective_coordination_number": 3.13, "oxygen_bond_angstrom": 2.319, "share_of_its_oxygens_on_Si": 0.46, "share_of_its_oxygens_on_Hf": 0.69}}, "Si_O_Si_bridges": 42, "oxygens_on_one_Si": 12, "O_O_bonds": 0}, "structure_from_the_learned_potentials": {"cell_angstrom": [10.5, 10.5, 29.0], "elements": "O Si Si O O Si Si O O Si O O O O O O Si Si O O O O O Si O O O O O Si O O Si Si Si O O O O O Si O Si O O Si O Si O O O O O O Si Si Si O Si O Si O O O O O Si Si Si O O O O O O O Hf O O Hf Hf O Hf O Hf O O Hf O O O Hf O O Hf O Hf O O Hf O O O O Hf O O O Hf Hf O O O Hf O Hf O Hf O O O Hf O Hf O Hf O O O Hf O O Hf O O Hf O Hf O O O Hf O O Pb Pb O Ca Ca O O O Ca O Ca O O O Pb Pb", "tags": "0111011010010010000011001111000001011000110100110100011000110100110110001221211212112121121222211112112222122112222121112112211212111221221121221111111111111111", "positions_angstrom": [[3.617, 1.126, 7.357], [0.165, 0.999, 13.039], [6.319, 4.376, 13.865], [9.92, 10.162, 12.377], [2.63, 7.328, 5.53], [7.37, 6.612, 11.927], [2.655, 1.241, 11.375], [6.095, 4.151, 5.767], [6.777, 5.811, 13.203], [1.507, 3.139, 6.153], [9.418, 0.23, 5.984], [2.038, 8.225, 10.008], [2.141, 4.634, 5.914], [0.182, 6.115, 5.976], [5.819, 2.816, 10.179], [10.441, 2.784, 5.82], [6.279, 2.517, 5.957], [1.749, 6.162, 6.306], [7.219, 9.412, 6.836], [8.988, 1.961, 7.907], [2.499, 10.17, 11.662], [3.466, 9.691, 14.264], [2.459, 2.173, 5.256], [8.832, 9.543, 6.936], [3.907, 4.37, 11.523], [4.452, 8.739, 10.793], [10.06, 7.829, 10.884], [2.683, 7.621, 12.505], [9.32, 8.074, 6.54], [2.61, 7.685, 8.626], [4.846, 8.746, 6.297], [6.202, 2.205, 7.556], [6.778, 5.261, 6.758], [9.7, 8.52, 12.345], [9.443, 6.507, 6.912], [0.124, 8.007, 13.572], [6.146, 3.314, 12.627], [1.699, 2.822, 7.748], [9.465, 6.393, 8.543], [7.808, 2.2, 5.506], [4.167, 3.209, 15.582], [6.074, 6.743, 10.914], [3.26, 8.761, 6.073], [0.414, 5.259, 10.631], [5.09, 1.649, 5.241], [9.194, 1.832, 6.282], [2.814, 1.522, 9.786], [2.878, 8.663, 11.319], [9.324, 9.931, 8.435], [8.444, 5.775, 11.009], [3.969, 6.852, 8.939], [2.619, 8.9, 7.551], [6.53, 4.688, 8.257], [9.583, 2.201, 13.22], [4.931, 3.169, 11.571], [3.077, 2.262, 8.384], [6.088, 8.315, 7.203], [6.265, 6.781, 6.713], [9.822, 6.349, 10.193], [1.383, 1.842, 12.165], [3.602, 1.123, 5.726], [4.161, 1.712, 11.876], [8.343, 5.433, 6.413], [1.749, 6.509, 7.914], [7.685, 0.76, 9.959], [8.09, 7.999, 12.448], [5.746, 3.326, 8.634], [9.087, 0.885, 9.186], [5.12, 7.515, 9.911], [5.972, 8.356, 8.836], [3.092, 10.142, 5.223], [4.138, 3.494, 8.484], [6.567, 9.594, 20.076], [0.22, 7.821, 21.753], [0.268, 9.572, 23.708], [6.574, 6.057, 20.174], [1.634, 9.57, 22.233], [4.157, 2.575, 19.533], [4.857, 4.383, 14.633], [6.883, 2.563, 22.252], [0.11, 7.62, 19.574], [5.472, 0.818, 21.763], [7.833, 2.332, 18.348], [1.496, 2.556, 20.089], [9.475, 4.314, 23.344], [7.946, 9.808, 16.232], [8.327, 9.568, 23.773], [0.332, 4.408, 19.617], [1.395, 6.054, 20.197], [7.994, 4.313, 21.965], [1.051, 1.14, 17.928], [6.883, 6.064, 22.251], [3.07, 9.568, 23.768], [8.329, 6.068, 23.773], [1.634, 2.569, 22.231], [3.46, 0.704, 17.434], [2.55, 9.379, 18.223], [4.044, 3.747, 17.111], [1.773, 9.509, 16.222], [6.886, 9.565, 22.247], [1.106, 9.629, 19.941], [3.963, 9.688, 19.762], [5.513, 2.564, 23.724], [5.467, 4.313, 21.765], [1.633, 6.07, 22.233], [2.749, 7.82, 21.949], [4.224, 5.82, 19.246], [7.998, 7.815, 21.96], [9.473, 7.816, 23.343], [5.525, 4.372, 19.615], [3.913, 8.036, 17.886], [5.469, 7.809, 21.765], [8.328, 2.563, 23.777], [9.475, 0.817, 23.342], [5.514, 6.062, 23.724], [2.902, 0.64, 15.42], [0.218, 4.319, 21.752], [5.2, 0.775, 19.688], [8.915, 0.473, 18.754], [10.232, 1.467, 10.109], [0.27, 2.569, 23.709], [2.642, 2.557, 18.197], [8.705, 2.058, 16.46], [4.216, 4.317, 23.346], [5.512, 9.566, 23.714], [1.966, 8.31, 14.489], [9.532, 5.846, 19.165], [2.751, 0.818, 21.947], [9.142, 8.383, 18.485], [4.216, 7.816, 23.346], [4.874, 1.744, 15.337], [6.494, 7.75, 18.066], [0.084, 1.017, 19.653], [2.747, 4.322, 21.949], [0.269, 6.068, 23.71], [7.538, 9.498, 18.157], [0.222, 0.823, 21.751], [4.218, 0.816, 23.344], [0.864, 0.594, 14.451], [9.477, 2.856, 19.415], [8.0, 0.816, 21.957], [5.135, 7.662, 19.522], [3.071, 2.569, 23.76], [3.07, 6.071, 23.765], [7.062, 0.967, 14.955], [9.61, 3.563, 15.126], [6.391, 0.855, 18.045], [10.098, 0.038, 16.445], [2.828, 6.054, 17.374], [1.337, 7.726, 18.094], [6.904, 4.136, 18.127], [2.624, 2.722, 15.248], [5.728, 0.292, 10.078], [6.68, 2.46, 20.145], [9.775, 3.281, 11.083], [2.402, 6.594, 15.129], [1.458, 4.189, 17.986], [7.45, 3.861, 14.843], [2.202, 5.31, 12.71], [8.014, 6.16, 17.528]]}, "structure_after_r2SCAN": {"cell_angstrom": [10.5, 10.5, 29.0], "elements": "O Si Si O O Si Si O O Si O O O O O O Si Si O O O O O Si O O O O O Si O O Si Si Si O O O O O Si O Si O O Si O Si O O O O O O Si Si Si O Si O Si O O O O O Si Si Si O O O O O O O Hf O O Hf Hf O Hf O Hf O O Hf O O O Hf O O Hf O Hf O O Hf O O O O Hf O O O Hf Hf O O O Hf O Hf O Hf O O O Hf O Hf O Hf O O O Hf O O Hf O O Hf O Hf O O O Hf O O Pb Pb O Ca Ca O O O Ca O Ca O O O Pb Pb", "tags": "0111011010010010000011001111000001011000110100110100011000110100110110001221211212112121121222211112112222122112222121112112211212111221221121221111111111111111", "positions_angstrom": [[3.617, 1.126, 7.357], [0.157, 0.912, 12.877], [6.397, 4.282, 13.842], [9.928, 10.052, 12.244], [2.63, 7.328, 5.53], [7.347, 6.535, 11.899], [2.694, 1.206, 11.356], [6.095, 4.151, 5.767], [6.684, 5.749, 13.142], [1.507, 3.139, 6.153], [9.418, 0.23, 5.984], [2.022, 8.265, 9.973], [2.141, 4.634, 5.914], [0.182, 6.115, 5.976], [5.841, 2.8, 10.164], [10.441, 2.784, 5.82], [6.279, 2.517, 5.957], [1.749, 6.162, 6.306], [7.219, 9.412, 6.836], [8.988, 1.961, 7.907], [2.523, 10.139, 11.646], [3.45, 9.474, 14.131], [2.459, 2.173, 5.256], [8.832, 9.543, 6.936], [3.993, 4.325, 11.584], [4.46, 8.706, 10.802], [10.085, 7.707, 10.867], [2.637, 7.498, 12.382], [9.32, 8.074, 6.54], [2.61, 7.685, 8.626], [4.846, 8.746, 6.297], [6.202, 2.205, 7.556], [6.778, 5.261, 6.758], [9.69, 8.422, 12.29], [9.443, 6.507, 6.912], [0.078, 7.931, 13.555], [6.247, 3.212, 12.6], [1.699, 2.822, 7.748], [9.465, 6.393, 8.543], [7.808, 2.2, 5.506], [4.18, 2.958, 15.495], [6.091, 6.696, 10.851], [3.26, 8.761, 6.073], [0.364, 5.114, 10.546], [5.09, 1.649, 5.241], [9.194, 1.832, 6.282], [2.857, 1.491, 9.772], [2.877, 8.624, 11.296], [9.324, 9.931, 8.435], [8.428, 5.685, 10.998], [3.969, 6.852, 8.939], [2.619, 8.9, 7.551], [6.53, 4.688, 8.257], [9.546, 2.079, 13.053], [4.999, 3.117, 11.581], [3.077, 2.262, 8.384], [6.088, 8.315, 7.203], [6.265, 6.781, 6.713], [9.812, 6.248, 10.173], [1.413, 1.807, 12.114], [3.602, 1.123, 5.726], [4.213, 1.656, 11.856], [8.343, 5.433, 6.413], [1.749, 6.509, 7.914], [7.676, 0.766, 9.942], [8.079, 7.925, 12.392], [5.746, 3.326, 8.634], [9.084, 0.877, 9.185], [5.124, 7.499, 9.902], [5.972, 8.356, 8.836], [3.092, 10.142, 5.223], [4.138, 3.494, 8.484], [6.296, 9.183, 19.634], [-0.085, 7.428, 21.325], [-0.036, 9.179, 23.28], [6.302, 5.649, 19.734], [1.33, 9.177, 21.805], [3.856, 2.192, 19.299], [4.956, 4.153, 14.648], [6.579, 2.17, 21.823], [-0.182, 7.246, 19.14], [5.168, 0.425, 21.335], [7.539, 1.928, 17.962], [1.195, 2.194, 19.689], [9.17, 3.922, 22.915], [7.698, 9.44, 15.794], [8.023, 9.175, 23.345], [-0.002, 4.051, 19.213], [1.096, 5.672, 19.756], [7.69, 3.92, 21.536], [0.817, 0.796, 17.535], [6.579, 5.672, 21.823], [2.766, 9.175, 23.339], [8.024, 5.675, 23.345], [1.33, 2.176, 21.802], [3.315, 0.384, 17.305], [2.322, 8.989, 17.95], [3.954, 3.458, 17.035], [1.662, 9.247, 15.958], [6.582, 9.172, 21.818], [0.824, 9.247, 19.537], [3.701, 9.252, 19.47], [5.209, 2.171, 23.295], [5.163, 3.92, 21.337], [1.329, 5.677, 21.804], [2.445, 7.428, 21.521], [3.926, 5.47, 18.954], [7.693, 7.422, 21.531], [9.169, 7.424, 22.915], [5.215, 3.978, 19.162], [3.671, 7.658, 17.522], [5.164, 7.416, 21.336], [8.023, 2.17, 23.348], [9.171, 0.424, 22.914], [5.21, 5.669, 23.296], [2.82, 0.41, 15.251], [-0.087, 3.926, 21.323], [4.888, 0.381, 19.244], [8.65, 0.076, 18.35], [10.226, 1.445, 10.118], [-0.034, 2.177, 23.28], [2.371, 2.223, 17.942], [8.461, 1.625, 16.067], [3.912, 3.925, 22.917], [5.208, 9.173, 23.286], [1.982, 8.029, 14.341], [9.242, 5.491, 18.712], [2.447, 0.425, 21.519], [8.944, 8.057, 17.961], [3.912, 7.424, 22.917], [4.835, 1.48, 15.234], [6.245, 7.36, 17.639], [-0.203, 0.643, 19.238], [2.443, 3.929, 21.521], [-0.035, 5.675, 23.281], [7.276, 9.098, 17.728], [-0.082, 0.43, 21.323], [3.913, 0.424, 22.915], [0.824, 0.498, 14.301], [9.197, 2.465, 18.99], [7.696, 0.423, 21.528], [4.913, 7.275, 19.147], [2.766, 2.176, 23.332], [2.766, 5.678, 23.336], [6.939, 0.596, 14.571], [9.7, 3.178, 15.097], [6.135, 0.439, 17.635], [9.897, -0.44, 16.106], [2.566, 5.68, 17.134], [1.09, 7.363, 17.692], [6.668, 3.741, 17.702], [2.636, 2.533, 15.086], [5.741, 0.266, 10.169], [6.389, 2.06, 19.704], [9.614, 3.264, 11.057], [2.362, 6.224, 14.838], [1.171, 3.812, 17.597], [7.636, 3.922, 14.741], [2.177, 5.072, 12.729], [7.719, 5.753, 17.033]]}, "run_times": ["melt and quench of 2 cells with the learned potential PET-MAD, 64 runs (160 atoms): 2,418 to 5,605 s each on 4 vCPUs (AMD EPYC, Intel Xeon).", "r²SCAN relaxation, 128 runs (160 atoms): 101 to 1,026 s each on 16 vCPUs (AMD EPYC, Intel Xeon).", "HSE06 single point, 4 runs (160 atoms): 413 to 654 s each on 16 vCPUs (AMD EPYC)."]}